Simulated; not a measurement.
{"formula": "Ag3BO3", "space_group": "P6_3/mmc", "property": "optical response and colour of a metal", "method": {"name": "r²SCAN+rVV10", "program": "dft", "known_error": "In our tests on 21 metals, its reflectance near 633 nm missed the measured one by 4 percentage points in the median, but by 19 to 28 in copper, TiN and AuAl₂, and in an earlier test by 38 in VN."}, "notes": ["The spectrum is that of independent particles, without local fields or spin–orbit coupling. The free electrons' damping isn't calculated, but taken as 0.1 eV. The transitions between bands are smeared by 0.1 eV, and their lifetimes, which would smooth peaks and dips, are left out.", "A reflectance is a flat surface's at normal incidence, and the colour is that of its mirror reflection in daylight. They and ε are means over polarisations. The film is free-standing and has that mean ε, and the sunlight is AM1.5G. The sphere is far smaller than the wavelength, and a value for a range is a mean over photon energy.", "r²SCAN+rVV10 puts the filled d bands of Ag too high, so any transitions from them begin too low, in a true metal by some tenths of an eV.", "The remaining notes are on the crystal's structure and ground state.", "r²SCAN+rVV10 puts Cu's and Ag's filled d levels too high, so such a compound's gap is typically 0.8 to 1.5 eV too narrow, and can close."], "caution": "Some of these results are doubtful; see the notes after them.", "structure": {"cell": {"a": 6.466, "c": 5.252}, "sites": [["Ag", "6h", 0.8248, 0.6496, 0.25], ["B", "2c", "1/3", "2/3", 0.25], ["O", "6h", 0.2108, 0.4216, 0.25]], "relaxed_in": "r²SCAN+rVV10", "starting_structure": "a calculated one from the Alexandria database"}, "values": {"unscreened_plasma_energy_of_free_electrons_eV": null, "polarisation_of_plasmon_and_onset": "none, as they are those of the mean ε", "lowest_plasmon_eV": null, "interband_onset_eV": 0.83, "reflectance_percent": {"450 nm": 21, "550 nm": 17, "633 nm": 16, "650 nm": 17}, "permittivity_at_633_nm": {"ε1": 5.1, "ε2": 1.6}, "interband_ε2": {"0.5 eV": 0.04, "0.75 eV": 0.68, "1 eV": 1.3, "1.25 eV": 1.4, "1.5 eV": 1.6, "2 eV": 1.5, "3 eV": 2.7, "5 eV": 2.7}, "colour_CIELAB": {"L*": 48, "a*": 0, "b*": -6, "C*": 6}, "sunlight_absorbed_by_an_opaque_piece_percent": 83, "daylight_through_a_10_nm_film_percent": 82, "width_of_hyperbolic_range_eV": 0.0, "absorption_of_a_small_sphere_in_water_um2_per_um3": {"400 to 700 nm": 6.2, "700 to 1350 nm": 2.6}, "mean_interband_ε2_from_800_to_2500_nm": 1.1}, "ground_state": {"method": "r²SCAN+rVV10", "program": "dft", "energy_above_hull_meV_per_atom": 93, "magnetic_order": "none"}, "notes_on_the_results": {"notes": ["In this method it is a semimetal, whose few free carriers depend on how the Fermi level is smeared. Their plasma energy comes out about 0.9 eV (1.0 across c and 0.8 along c), which is too rough to count as a value, and the plasmon gets none either.", "Up to 8 eV, the mean ε₂ of the transitions between bands has local peaks of 1.6 at 1.7 eV, 4.0 at 3.6 eV, 3.7 at 4.5 eV and 3.2 at 6.4 eV. It first reaches 1 at 0.83 eV.", "At 633 nm, depending on the polarisation, it reflects 15% across c and 18% along c, a contrast of 3 points.", "Between 0.5 and 5 eV, a small sphere of it in water absorbs with its most prominent peak at 4.56 eV, where its cross-section for each volume is 28 μm² per μm³ and ε is 3.6 + 4.0i for the polarisation that absorbs most. The sphere's plasmon needs ε₁ near −3.5 and a small ε₂.", "The remaining notes are on the crystal's structure and ground state.", "The crystal's strongest bonds, judged by their lengths, formed layers before its relaxation, and now form a three-dimensional network.", "Another structure of this formula, a measured one (COD 1509894) in space group R-3c, lies 87 meV per atom below the crystal."]}, "run_times": {"this_property": ["r²SCAN+rVV10 single point with independent-particle optics (14 atoms, 392 k-points, 139 bands, k·p interpolation between the k-points): 96 s on 4 vCPUs (Intel Xeon)."]}}